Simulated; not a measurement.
{"formula": "GdTeCl", "space_group": "P4/nmm", "property": "magnetic ordering temperature, exchange couplings and magnons", "method": {"name": "r²SCAN+rVV10 fit to collinear orders' energies, with a classical Monte Carlo", "program": "The DFT code and UppASD 6.0.2", "known_error": "Our tests had too few crystals with such spins to give its error."}, "notes": ["These values belong to the calculated collinear order, which may well not be the real one, and another order would have others.", "The couplings are from the energies of collinear orders, with the relaxed crystal held. 23 runs were made, in cells of up to 24 atoms. The k-meshes have 32 to 128 points.", "The Curie–Weiss temperature is much rougher than an ordering temperature, and can have the wrong sign where couplings compete.", "A coupling's neighbours are the number of such pairs that an atom of its first site has, on average.", "With the same couplings, quantum spins S would have mean-field and Curie–Weiss temperatures (S + 1)/S times as large as these classical ones.", "The model leaves out the spins' dipolar energy, which matters where they order at a few kelvin.", "The values leave out spin–orbit coupling.", "The remaining notes are on the crystal's structure and ground state.", "With spin–orbit coupling a gap in r²SCAN+rVV10 is usually too narrow, so it needn't be nearer the real one than the gap without.", "r²SCAN+rVV10 can choose the wrong magnetic order, or give one to a crystal that really has none."], "caution": "Some of these results are doubtful; see the notes after them.", "structure": {"origin_choice": 2, "cell": {"a": 4.376, "c": 8.044}, "sites": [["Gd", "2c", 0.25, 0.25, 0.2386], ["Te", "2c", 0.25, 0.25, 0.635], ["Cl", "2a", 0.75, 0.25, 0]], "relaxed_in": "r²SCAN+rVV10", "starting_structure": "a calculated one from the Alexandria database"}, "values": {"neel_temperature_K": null, "mean_field_temperature_K": null, "curie_weiss_temperature_K": -0.16, "model_keeps_the_order": null, "magnon_bandwidth_meV": null, "mean_spins_with_what_they_induce_μB": {"Gd": 7.0}, "chief_couplings": [{"pair": "Gd–Gd", "distance_Å": 4.93, "neighbours": 4, "spins": "half opposed", "J_meV": 0.4}, {"pair": "Gd–Gd", "distance_Å": 5.22, "neighbours": 4, "spins": "half opposed", "J_meV": 0.41}, {"pair": "Gd–Gd", "distance_Å": 6.19, "neighbours": 4, "spins": "opposed", "J_meV": -0.82}]}, "ground_state": {"method": "r²SCAN+rVV10", "program": "dft", "energy_above_hull_meV_per_atom": 0, "magnetic_order": "antiferromagnetic"}, "notes_on_the_results": {"notes": ["They are fitted to E = −Σ J e·e over pairs of unit vectors, so a positive J favours parallel spins. There are 7 couplings, out to 8.1 Å, which take in those of longer bonds. Of the couplings, 4 are too small to tell from none, and taken as none. The model lacks a coupling between spins two steps apart along a row of neighbours, at 8.8 Å. The fit misses the energies by 0.12 meV per spin, where those energies span 5.0 meV per spin. So large a misfit could hide weak couplings that matter, so the results are rough.", "All of one atom's couplings add up to: Gd +3.29 meV. In such a sum each counts as positive where it favours this order. In the model, parallel spins lie 1.7 meV per spin above this order, with the structure held.", "Cooled in UppASD, the model ends in a spiral or canted state, 0.20 meV per spin below this order. That gain is 10.8% of the cooled state's energy. In that state the Gd–Gd pairs at 4.93 Å that are opposed in this order have a mean cosine of +0.26, and the Gd–Gd pairs at 5.22 Å that are opposed in this order have a mean cosine of +0.26. The gain is under twice what the fit misses its own energies by, so it doesn't show which state is really lower.", "In a classical Monte Carlo (UppASD) the cooled state orders at 8.1 K, against 14 K in mean field. Since that state isn't the collinear order that was calculated, neither of its temperatures is given as a value.", "The remaining notes are on the crystal's structure and ground state.", "At its size, the gap in r²SCAN+rVV10 is typically 20 to 40% too narrow, by our tests, and can be under half the real one."]}, "run_times": {"this_property": ["r²SCAN+rVV10 single point, 12 runs (spin-polarised): from 11 s (12 atoms, 60 k-points) to 44 s (24 atoms, 32 k-points) on 16 vCPUs (Intel Xeon), summing to 4.3 min.", "r²SCAN+rVV10 single point, 11 runs (spin-polarised): from 18 s (6 atoms, 128 k-points) to 38 s (12 atoms, 64 k-points) on 4 vCPUs (Intel Xeon), summing to 4.8 min.", "UppASD, classical Heisenberg Monte Carlo temperature scan with the model's ground state (4 spins and 24 couplings per cell, supercells of some thousands of spins): 32 s on 16 vCPUs (AMD EPYC).", "Together these used 98 vCPU-minutes."]}}